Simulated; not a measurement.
{"formula": "Cs3PbHg2Cl9", "space_group": "P-3m1", "property": "spin–orbit splittings at the band edges", "method": {"name": "r²SCAN with spin–orbit coupling", "program": "dft", "known_error": "In our tests on 11 semiconductors with no atom heavier than tellurium, r²SCAN's split-off energies were typically 5% under the measured ones (in Carrier and Wei, arXiv:cond-mat/0403409), while its gaps are usually too narrow, and its spin splittings have had only one test against measurement (Sakano et al., arXiv:1205.3005)."}, "notes": ["The bands, and so the gap, were made self-consistent with spin–orbit coupling, with no atom moved.", "The crystal has an inversion, which with time reversal keeps every level twofold, so no band's spins are split."], "caution": "The crystal's structure or ground state is in some doubt; see the notes after the results.", "structure": {"cell": {"a": 7.611, "c": 9.339}, "sites": [["Cs", "1a", 0, 0, 0], ["Cs", "2d", "1/3", "2/3", 0.3282], ["Pb", "1b", 0, 0, 0.5], ["Hg", "2d", "1/3", "2/3", 0.8422], ["Cl", "3e", 0.5, 0, 0], ["Cl", "6i", 0.1718, 0.8282, 0.6749]], "relaxed_in": "r²SCAN+rVV10", "starting_structure": "a calculated one from the Alexandria database"}, "values": {"r²SCAN_gap_without_the_coupling_eV": 0.76, "r²SCAN_gap_with_the_coupling_eV": 0.68, "valence_top_at": "H", "conduction_bottom_at": "A", "valence_spin_splitting_meV": 0, "valence_spin_splitting_coefficient_α_eV_Å": 0, "conduction_spin_splitting_meV": 0, "conduction_spin_splitting_coefficient_α_eV_Å": 0}, "ground_state": {"method": "r²SCAN+rVV10", "program": "dft", "energy_above_hull_meV_per_atom": 7, "magnetic_order": "none"}, "notes_on_the_results": {"notes": ["Without the coupling, neither edge is a threefold level that lies clear of the other bands, so no split-off energy is given.", "The remaining notes are on the crystal's structure and ground state.", "Spin–orbit coupling narrows the gap in r²SCAN+rVV10 little, if at all. In our tests on such compounds of Pb, Bi or Po, that gap was typically 20 to 30% narrower than HSE06's, which may itself be too wide."]}, "run_times": {"this_property": ["r²SCAN single point, 2 runs (15 atoms): 16 s (18 k-points) and 35 s (100 k-points) on 4 vCPUs (Intel Xeon).", "r²SCAN single point with band energies (15 atoms, 4×4×4 k-mesh, bands at 39 k-points): 15 s on 16 vCPUs (Intel Xeon).", "r²SCAN single point with band energies (15 atoms, 4×4×4 k-mesh, bands at 7 k-points): 25 s on 4 vCPUs (Intel Xeon).", "r²SCAN+SOC single point with band energies (15 atoms, 36 k-points, with a search for the band edges over many further k-points): 33 s on 16 vCPUs (Intel Xeon).", "Together these used 18 vCPU-minutes."]}}